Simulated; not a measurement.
{"formula": "CsAcMgTe3", "space_group": "P2_1/m", "property": "electric field gradients and quadrupole couplings", "method": {"name": "r²SCAN+rVV10", "program": "dft", "known_error": "In our tests on 74 crystals, 83 quadrupole couplings of various elements lay typically 10% from the measured ones, and within 25% four times in five, though small ones can be far off."}, "notes": ["The gradients are for atoms at rest. Vzz is the tensor's principal value of largest size. A coupling is the size of eQVzz/h, for the isotope's tabulated quadrupole moment Q (Stone, IAEA, INDC(NDS)-0833, 2021). A site's number counts its element's sites in the structure's order.", "Spin–orbit coupling is left out, which can move the gradients at and beside Te. In our tests it moved some heavy elements' by next to nothing, and Bi's in Bi₂Se₃ by over half.", "We haven't compared a gradient at Ac with measurement, so the known error doesn't cover it.", "The remaining notes are on the crystal's structure and ground state.", "The gap in r²SCAN+rVV10 is typically 20 to 30% too narrow, by our tests.", "With spin–orbit coupling a gap in r²SCAN+rVV10 is usually too narrow, so it needn't be nearer the real one than the gap without."], "caution": "Some of these results are doubtful; see the notes after them.", "values": {"sites": {"Cs": {"Vzz_1e21_V_per_m2": -2.48, "asymmetry": 0.47, "isotope": "133Cs", "quadrupole_coupling_size_MHz": 0.206, "highest_NQR_line_MHz": 0.043}, "Mg": {"Vzz_1e21_V_per_m2": -0.74, "asymmetry": 0.63, "Vzz_axis": "at 15° to its shortest bond (to Te)", "isotope": "25Mg", "quadrupole_coupling_size_MHz": 3.58, "highest_NQR_line_MHz": 1.01}, "Ac": {"Vzz_1e21_V_per_m2": 10.5, "asymmetry": 0.22}, "Te1": {"Vzz_1e21_V_per_m2": 12.9, "asymmetry": 0.05}, "Te2": {"Vzz_1e21_V_per_m2": -1.33, "asymmetry": 0.53}, "Te3": {"Vzz_1e21_V_per_m2": -9.0, "asymmetry": 0.8}}}, "structure": {"cell": {"a": 10.425, "b": 4.776, "c": 10.926, "beta": 106.06}, "sites": [["Cs", "2e", 0.2054, 0.25, 0.2399], ["Mg", "2e", 0.081, 0.25, 0.6074], ["Ac", "2e", 0.6728, 0.25, 0.1388], ["Te", "2e", 0.105, 0.25, 0.8642], ["Te", "2e", 0.5351, 0.25, 0.8294], ["Te", "2e", 0.8087, 0.25, 0.4665]], "relaxed_in": "r²SCAN+rVV10", "starting_structure": "a calculated one from the Alexandria database"}, "ground_state": {"method": "r²SCAN+rVV10", "program": "dft", "energy_above_hull_meV_per_atom": 40, "magnetic_order": "none"}, "notes_on_the_results": {"notes": ["Where the asymmetry is near 1, Vzz's sign and axis say little."]}, "run_times": {"this_property": ["r²SCAN+rVV10 single point with electric field gradients (12 atoms, 72 k-points): 26 s on 16 vCPUs (Intel Xeon)."]}}